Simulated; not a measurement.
{"formula": "Y2Cu2Sn", "space_group": "Immm", "property": "plasma frequency and Fermi velocity", "method": {"name": "r²SCAN", "program": "The DFT code and BoltzTraP2 26.3.1", "known_error": "In our tests on 28 metals, its plasma frequencies missed the measured ones by 13% in the median and were mostly too high, most of all in the magnets Fe and FeSn, at 1.7 and 2.6 times the measured."}, "notes": ["BoltzTraP2 interpolated the bands from 820 irreducible k-points. The sums over the Fermi surface are at 300 K, without spin–orbit coupling. The plasma frequency is Drude's, unscreened. All electrons are taken to have one mean free path λ, which isn't calculated. Correlations that make electrons heavier are left out.", "These are the figures of the magnetic order that is given, and can change much with that order."], "caution": "The crystal's structure or ground state is in some doubt; see the notes after the results.", "structure": {"cell": {"a": 4.219, "b": 5.757, "c": 8.674}, "sites": [["Y", "4i", 0, 0, 0.2964], ["Cu", "4g", 0, 0.2907, 0], ["Sn", "2b", 0, 0.5, 0.5]], "relaxed_in": "r²SCAN", "starting_structure": "a calculated one from the Alexandria database"}, "values": {"plasma_frequency_eV": 3.61, "rms_fermi_velocity_1e5_m_per_s": 3.98, "resistivity_times_mean_free_path_1e-16_ohm_m2": 16.3, "lowest_plasma_frequency_eV": 3.08, "highest_plasma_frequency_eV": 4.01, "resistivity_times_mean_free_path_along_best_axis_1e-16_ohm_m2": 14.2, "resistivity_times_mean_free_path_along_worst_axis_1e-16_ohm_m2": 22.1, "spin_polarisation_of_current_percent": -4}, "ground_state": {"method": "r²SCAN", "program": "dft", "energy_above_hull_meV_per_atom": 78, "magnetic_order": "ferromagnetic", "kind_of_order_is_decided_in_this_method": false}, "notes_on_the_results": {"notes": ["The plasma frequency is 4.01 eV along b, 3.68 along a and 3.08 along c, with a root mean square of 3.61.", "The resistivity times λ is 14.2 × 10⁻¹⁶ Ω m² along b, 14.6 along a and 22.1 along c, with a harmonic mean of 16.3.", "The mean plasma frequency is 2.50 eV for the majority spin and 2.61 eV for the minority spin, which add in squares. In these sums the two spins have 0.38 and 0.29 states per eV and atom, with root-mean-square velocities of 3.66 and 4.37 × 10⁵ m/s. With one relaxation time, the current's spin polarisation is 4%, in favour of the minority spin.", "The remaining notes are on the crystal's structure and ground state.", "Another structure of this formula, one from Alexandria in space group Cmmm, lies 36 meV per atom below the crystal.", "The magnetic order is undecided, since the lowest states are too close to rank with confidence. DFT often gives a metal weak moments that the real one lacks, so this one's may not be real."]}, "run_times": {"this_property": ["r²SCAN single point with band energies, 5 runs (5 atoms, 864 k-points, spin-polarised): from 14 s (bands at 320 k-points) to 36 s (bands at 820 k-points) on 16 vCPUs, summing to 1.9 min.", "BoltzTraP2, band interpolation and Boltzmann transport, 3 runs (5 atoms): from 5 s (11 bands, 136 irreducible k-points) to 7 s (11 bands, 820 irreducible k-points) on 4 vCPUs (AMD EPYC), summing to 17 s.", "Together these used 31 vCPU-minutes."]}}